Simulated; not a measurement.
{"property": "formation energy and charge levels of a defect in a 2D semiconductor or insulator", "host": "monolayer MoS₂ (2H) under 2% biaxial tension", "formula": "MoS2", "defect": "Fe on a site of Mo", "symbol": "Fe_Mo", "series": ["Atoms on a site of Mo, in monolayer MoS₂ under 2% biaxial tension, with what is put in changing", "Fe_Mo in monolayer MoS₂, with the biaxial strain changing"], "method": "Plane-wave PAW DFT in our DFT code, on a free-standing monolayer that repeats only in its plane, with no symmetry and no vibrations. r²SCAN+rVV10 made 87 rough relaxations in a cell of 48 sites at one k-point, from different sites, remade bonds, random moves and net spins, and from the lowest neutral shapes among 120 relaxations in a learned potential. The search had no starts from the learned potential PET-MAD. In 3,051 other cases its starts gave a neutral form over 0.1 eV (4% of a typical gap) below the other first starts' in 1.0%, and such a form of another defect in 2.4%. That test covered only neutral states. r²SCAN+rVV10 relaxed the lowest few at each charge in the main cell of 108 sites at Γ, and HSE06, which has no dispersion here, relaxed the lowest few of those, and each charge's shape at the next. r²SCAN+rVV10 also tried HSE06's lowest. rev-vdW-DF2 relaxed only r²SCAN+rVV10's lowest, or failing that HSE06's. Each of these three functionals has its own lattice, which is strained and held. Forces were brought under 0.025 eV/Å. The charges from −2 to +2 were tried. The screened hybrid is a single point on HSE06's structure. It is r²SCAN with a share of exact exchange that follows the sheet's calculated screening, from 6% at short range to 100% at long range. Spin–orbit coupling is only in the values that name it, which are single points with any moment along the normal. Each listed charge's lowest state in the main cell was tested by our DFT code's search for lower electronic states. A charged cell is corrected to a lone defect by our own form of the dielectric-slab correction (after Komsa and others, Phys. Rev. X 4, 031044), with r²SCAN+rVV10's static polarisabilities and the far atoms' potentials.", "lab_check_and_known_error": "This kind missed its lab check for levels, sites and ionisation energies, and passed it for the type of doping. The levels were measured by tunnelling in Mo and W dichalcogenides on substrates, while these sheets are free, and are themselves uncertain by 0.1 to 0.35 eV. With spin–orbit shifts added, HSE06's one-electron levels missed 21 measured depths by 0.30 eV on average (14% of the gap, against a mark of 10%), mostly by being shallower, and ordered 87% of clearly different pairs rightly. Its charge transition levels missed 12 by 0.29 eV (15%), the screened hybrid's by 0.27 (14%), and both ordered only 55% rightly. HSE06 had the measured type of doping in 24 of 26 cases, and the site, shape or spin in 10 of 14, some of them measured on thicker crystals, and two hosts' ionisation energies missed by 3% on average. Before doubtful measurements were set aside those were 25 of 29, 10 of 15 and, for three hosts, 6%. No formation energy was checked against a measurement. In r²SCAN+rVV10, and mostly in Mo and W dichalcogenides, a cell about twice as large moved formation energies and levels by 0.02 eV on average (under 1% of the mean energy or gap), though a shallow carrier's can move by 0.2. In that functional VASP repeated 49 formation energies to 0.02 eV on average (0.7% of their mean size), and 99 levels to under 0.01 eV (0.3% of the gap). In 59 cases from across this kind, a search with three times the starts found an HSE06 state that was over 0.1 eV lower (4% of a typical gap) at 10 of 195 charges, by up to 0.85 eV, though at none in a Mo or W dichalcogenide.", "definitions": "A defect counts as named while its guests stay near their sites and no other atom leaves its own by most of a bond. Other defects of the same atoms, such as swaps, weren't searched in full. Charge transition levels are thermodynamic, between the lowest shapes and spins found at each charge, and include the weakly screened energy of charging a sheet in vacuum. Of the band gaps, only the screened hybrid's and G₀W₀'s have that energy too, so a level just beyond another method's edge (a negative depth) can be inside a free sheet's gap. The screened hybrid's depths can be a few tenths of an eV too large, as its gap is mostly wider than G₀W₀'s and lacks spin–orbit coupling. A substrate or a dielectric would narrow the gap, and make donors and acceptors shallower. A carrier spreads over the cell if its mean weight on the outer half of the atoms is over 60% of that on all. A charge that is only such a carrier isn't counted, and a method that doesn't hold a charge has no value for its levels. A defect that is positive at mid-gap acts as a donor, and one that is negative as an acceptor, while a neutral one may still be a deep trap. There two charges are given where a level lies within 0.1 eV, and a neutral defect's spread carrier counts as given up. The screening length is 2π times the in-plane polarisability. One-electron levels are Kohn–Sham eigenvalues above that method's valence band, aligned by the far atoms with no charge correction. They're among the ten bands on either side of the last filled one, less those that spread over the cell. Without spin or spin–orbit coupling each holds two electrons. HSE06's solid reservoirs have r²SCAN+rVV10's cells, which are scaled to its own minimum unless they hold layers, chains or molecules. In a limit that is rich in one of the host's elements, the monolayer sets the other's, and no further compound is considered. A method in which the monolayer is unstable against its elements has no such limits. Heights count from the bent sheet, and nearest atoms are in Å from the defect's middle, with z along the normal. Moments are Hirshfeld's. A small v is a vacancy.", "notes": ["The functionals differ over magnetic metals, and HSE06 suits them least, so formation energies from metallic Fe are less sure, though the levels don't rest on that. In HSE06, r²SCAN+rVV10 and rev-vdW-DF2 that metal has 2.9, 2.6 and 2.1 μB, and a cohesion of 3.3, 4.9 and 5.0 eV an atom.", "Fe_Mo(+1) has opposed moments in HSE06, which favours them, so it may be a broken-symmetry stand-in for the true spin state. Its largest moment is 3.1 μB there, and 1.3 in r²SCAN+rVV10.", "Fe_Mo(+1) ended with other moments in rev-vdW-DF2 than it started with.", "Fe_Mo(0) has opposed moments in HSE06, which favours them, so it may be a broken-symmetry stand-in for the true spin state. Its largest moment is 3.6 μB there, and 1.6 in r²SCAN+rVV10.", "Fe_Mo(-1) has opposed moments in HSE06, which favours them, so it may be a broken-symmetry stand-in for the true spin state. Its largest moment is 3.6 μB there, and 2.5 in r²SCAN+rVV10.", "Fe_Mo(-2) has opposed moments in HSE06, which favours them, so it may be a broken-symmetry stand-in for the true spin state. Its largest moment is 3.7 μB there, and 3.5 in r²SCAN+rVV10.", "Fe_Mo(-2) ended with other moments in rev-vdW-DF2 than it started with.", "In HSE06 the level to the charge +2 lies well inside the valence band, and isn't listed."], "host_values": {"lattice_constants_Å": {"HSE06": [3.213], "r²SCAN+rVV10": [3.236], "rev-vdW-DF2": [3.233]}, "bonds_in_HSE06_Å": {"Mo–S": [2.4]}, "band_gap_eV": {"HSE06": 1.75, "screened hybrid": 2.24, "r²SCAN+rVV10": 1.29, "rev-vdW-DF2": 1.31, "r²SCAN+rVV10 with spin–orbit coupling": 1.29}, "valence_band_from_the_vacuum_eV": {"HSE06": -6.28, "screened hybrid": -6.51, "r²SCAN+rVV10": -6.02, "rev-vdW-DF2": -6.06, "r²SCAN+rVV10 with spin–orbit coupling": -6.01}, "static_screening_length_in_r²SCAN+rVV10_Å": 43.9, "formation_energy_eV_per_formula_unit": {"HSE06": -2.88, "r²SCAN+rVV10": -2.74, "rev-vdW-DF2": -2.64}}, "formation_energy_when_neutral_eV": {"from bcc Fe and bcc Mo": {"HSE06": 3.51, "r²SCAN+rVV10": 3.52, "rev-vdW-DF2": 3.0}, "on the two limits": "They are lower bounds, since a guest's own compounds with the host's elements may form first, which can raise them by several eV.", "Mo-rich, with Fe from bcc Fe": {"HSE06": 3.51, "r²SCAN+rVV10": 3.52, "rev-vdW-DF2": 3.0}, "S-rich, with Fe from bcc Fe": {"HSE06": 0.63, "r²SCAN+rVV10": 0.78, "rev-vdW-DF2": 0.36}}, "charge_with_the_Fermi_level_at_mid_gap": {"HSE06": "0", "screened hybrid": "0", "r²SCAN+rVV10": "0", "rev-vdW-DF2": "0"}, "charges_stable_within_the_gap": {"HSE06": [0, -1], "screened hybrid": [1, 0, -1]}, "charge_transition_levels": [{"transition": "(+1/0)", "from_the_vacuum_eV": {"HSE06": -6.34, "screened hybrid": -6.09, "r²SCAN+rVV10": -5.92, "rev-vdW-DF2": -5.84, "r²SCAN+rVV10 with spin–orbit coupling": -5.92}, "above_the_valence_band_eV": {"HSE06": -0.06, "screened hybrid": 0.41, "r²SCAN+rVV10": 0.09, "rev-vdW-DF2": 0.22, "r²SCAN+rVV10 with spin–orbit coupling": 0.09}, "below_the_conduction_band_eV": {"HSE06": 1.81, "screened hybrid": 1.82, "r²SCAN+rVV10": 1.2, "rev-vdW-DF2": 1.09, "r²SCAN+rVV10 with spin–orbit coupling": 1.2}}, {"transition": "(0/-1)", "from_the_vacuum_eV": {"HSE06": -5.06, "screened hybrid": -5.03, "r²SCAN+rVV10": -4.98, "rev-vdW-DF2": -4.74, "r²SCAN+rVV10 with spin–orbit coupling": -4.98}, "above_the_valence_band_eV": {"HSE06": 1.22, "screened hybrid": 1.47, "r²SCAN+rVV10": 1.03, "rev-vdW-DF2": 1.32, "r²SCAN+rVV10 with spin–orbit coupling": 1.03}, "below_the_conduction_band_eV": {"HSE06": 0.53, "screened hybrid": 0.76, "r²SCAN+rVV10": 0.26, "rev-vdW-DF2": -0.01, "r²SCAN+rVV10 with spin–orbit coupling": 0.26}}, {"transition": "(-1/-2)", "from_the_vacuum_eV": {"HSE06": -4.17, "screened hybrid": -4.13, "r²SCAN+rVV10": -4.17, "rev-vdW-DF2": -4.03, "r²SCAN+rVV10 with spin–orbit coupling": -4.16}, "above_the_valence_band_eV": {"HSE06": 2.11, "screened hybrid": 2.38, "r²SCAN+rVV10": 1.85, "rev-vdW-DF2": 2.03, "r²SCAN+rVV10 with spin–orbit coupling": 1.85}, "below_the_conduction_band_eV": {"HSE06": -0.36, "screened hybrid": -0.14, "r²SCAN+rVV10": -0.56, "rev-vdW-DF2": -0.72, "r²SCAN+rVV10 with spin–orbit coupling": -0.56}}], "agreement_of_the_methods": "HSE06, r²SCAN+rVV10 and rev-vdW-DF2 agree on the sign of the formation energy from the elements, and span 0.52 eV, or 15% of the largest. HSE06, screened hybrid, r²SCAN+rVV10 and rev-vdW-DF2 agree on its charge at mid-gap. From the vacuum, the 4 functionals' (+1/0) levels span 0.50 eV, or 29% of HSE06's gap. From the vacuum, the 4 functionals' (0/-1) levels span 0.32 eV, or 18% of HSE06's gap. From the vacuum, the 4 functionals' (-1/-2) levels span 0.14 eV, or 8% of HSE06's gap.", "states": [{"charge": 1, "method": "HSE06", "net_spin_μB": 1, "structure": "One Fe lies 0.08 Å sideways from a site of Mo, with 6 S at 2.34 (×4) and 2.51 (×2) Å and 6 Mo at 3.20 (×2), 3.24 (×2) and 3.33 (×2) Å.", "largest_moments_μB": ["Fe 3.07", "Mo -0.36", "Mo -0.35", "Mo -0.34", "Mo -0.33", "Mo -0.30", "Mo -0.29"], "Bader_charges_e": ["Fe +1.07"], "one_electron_levels_in_the_gap_eV": {"HSE06": ["0.76: up, empty, 76% on S, 19% on Fe, 5% on Mo", "0.94: up, empty, 62% on Mo, 34% on S", "0.99: up, empty, 63% on Mo, 33% on S", "1.24: up, empty, 68% on Mo, 28% on S", "1.53: down, empty, 80% on Mo, 19% on S", "1.63: down, empty, 57% on Mo, 28% on Fe, 15% on S"], "r²SCAN+rVV10 with spin–orbit coupling": ["0.08: filled", "0.54: empty", "0.61: empty", "0.70: empty", "0.88: empty", "0.97: empty", "1.04 (×2): empty"]}, "charge_correction_eV": 0.72, "nearest_atoms": ["Fe 0.00 0.00 0.00", "S -0.05 1.80 1.49", "S -0.05 1.80 -1.49", "S 1.54 -0.95 1.49", "S 1.54 -0.95 -1.49", "S -1.73 -1.00 1.52", "S -1.73 -1.00 -1.52", "Mo 3.20 -0.05 0.00", "Mo 1.56 2.79 0.00", "Mo -1.68 2.77 0.00", "Mo 1.56 -2.84 0.00", "Mo -1.73 -2.84 0.00", "Mo -3.33 -0.07 0.00"], "next_states_found": [{"higher_by_eV": {"HSE06": 0.12}, "net_spin_μB": 3, "structure": "One Fe lies on a site of Mo, with 6 S at 2.47 Å and 6 Mo at 3.27 Å."}, {"higher_by_eV": {"HSE06": 0.18}, "net_spin_μB": 1, "structure": "One Fe lies 0.11 Å sideways from a site of Mo, with 6 S at 2.31 (×2) and 2.34 (×4) Å and 6 Mo at 3.17 (×2), 3.23 (×2) and 3.36 (×2) Å. Its moments are opposed (a broken-symmetry state), so this isn't a true gap between multiplets."}]}, {"charge": 0, "method": "HSE06", "net_spin_μB": 2, "structure": "One Fe lies on a site of Mo, with 6 S at 2.45 Å and 6 Mo at 3.26 Å.", "largest_moments_μB": ["Fe 3.56", "Mo -0.36", "Mo -0.36", "Mo -0.36", "Mo -0.36", "Mo -0.36", "Mo -0.36"], "Bader_charges_e": ["Fe +1.20"], "one_electron_levels_in_the_gap_eV": {"HSE06": ["1.16 (×2): up, empty, 63% on Mo, 34% on S", "1.46: up, empty, 70% on Mo, 27% on S", "0.02: down, filled, 56% on Mo, 37% on S, 7% on Fe", "1.60: down, empty, 80% on Mo, 20% on S"], "r²SCAN+rVV10 with spin–orbit coupling": ["0.27: filled", "0.31: filled", "0.76: empty", "0.95: empty", "1.02: empty", "1.16: empty"]}, "nearest_atoms": ["Fe 0.00 0.00 0.00", "S 0.00 1.92 1.53", "S 0.00 1.92 -1.53", "S 1.66 -0.96 1.53", "S 1.66 -0.96 -1.53", "S -1.66 -0.96 1.53", "S -1.66 -0.96 -1.53", "Mo -1.60 2.84 0.00", "Mo 1.66 -2.81 0.00", "Mo 3.26 -0.03 0.00", "Mo 1.60 2.84 0.00", "Mo -3.26 -0.03 0.00", "Mo -1.66 -2.81 0.00"], "next_states_found": [{"higher_by_eV": {"HSE06": 0.25}, "net_spin_μB": 4, "structure": "One Fe lies 0.13 Å sideways from a site of Mo, with 6 S at 2.42 (×2) and 2.48 (×4) Å and 6 Mo at 3.17 (×2), 3.25 (×2) and 3.40 (×2) Å. Its moments are opposed (a broken-symmetry state), so this isn't a true gap between multiplets."}, {"higher_by_eV": {"HSE06": 0.35}, "net_spin_μB": 2, "structure": "One Fe lies on a site of Mo, with 6 S at 2.33 (×4) and 2.51 (×2) Å and 6 Mo at 3.22 (×2), 3.25 (×2) and 3.29 (×2) Å. Its moments are opposed (a broken-symmetry state), so this isn't a true gap between multiplets."}]}, {"charge": -1, "method": "HSE06", "net_spin_μB": 3, "structure": "One Fe lies 0.06 Å sideways from a site of Mo, with 6 S at 2.45 Å and 6 Mo at 3.23 (×3), 3.25 and 3.30 (×2) Å.", "largest_moments_μB": ["Fe 3.61", "Mo -0.40", "Mo -0.39", "Mo -0.31", "Mo -0.30", "S 0.09", "S 0.09"], "Bader_charges_e": ["Fe +1.22"], "one_electron_levels_in_the_gap_eV": {"HSE06": ["0.08: up, filled, 83% on S, 11% on Fe, 5% on Mo", "0.18: up, filled, 84% on S, 11% on Fe, 5% on Mo", "0.56: up, filled, 62% on Mo, 34% on S", "1.35: up, empty, 61% on Mo, 35% on S", "1.47: up, empty, 69% on Mo, 27% on S", "0.33: down, filled, 54% on Mo, 32% on S, 15% on Fe"], "r²SCAN+rVV10 with spin–orbit coupling": ["0.07: filled", "0.22: filled", "0.45 (×2): filled", "0.58: filled", "0.91: empty", "1.20: empty"]}, "charge_correction_eV": 0.75, "nearest_atoms": ["Fe 0.00 0.00 0.00", "S -1.64 -1.01 -1.52", "S -1.64 -1.01 1.52", "S 1.64 -1.01 -1.52", "S 1.64 -1.01 1.52", "S 0.00 1.91 1.54", "S 0.00 1.91 -1.54", "Mo 1.59 2.81 0.00", "Mo -1.60 2.81 0.00", "Mo 3.24 -0.11 0.00", "Mo -3.25 -0.11 0.00", "Mo 1.60 -2.89 0.00", "Mo -1.61 -2.89 0.00"], "next_states_found": [{"higher_by_eV": {"HSE06": 0.23}, "net_spin_μB": 5, "structure": "One Fe lies 0.09 Å sideways from a site of Mo, with 6 S at 2.42 (×2), 2.48 (×2) and 2.49 (×2) Å and 6 Mo at 3.17, 3.24 (×2), 3.29 and 3.37 (×2) Å. Its moments are opposed (a broken-symmetry state), so this isn't a true gap between multiplets."}, {"higher_by_eV": {"HSE06": 0.41}, "net_spin_μB": 3, "structure": "One Fe lies 0.16 Å sideways from a site of Mo, with 6 S at 2.33 (×4) and 2.52 (×2) Å and 6 Mo at 3.13 (×2), 3.27 (×2) and 3.38 (×2) Å. Its moments are opposed (a broken-symmetry state), so this isn't a true gap between multiplets."}]}, {"charge": -2, "method": "HSE06", "net_spin_μB": 4, "structure": "One Fe lies on a site of Mo, with 6 S at 2.43 (×2) and 2.46 (×4) Å and 6 Mo at 3.23 (×2) and 3.29 (×4) Å.", "largest_moments_μB": ["Fe 3.68", "Mo -0.34", "Mo -0.34", "Mo 0.17", "Mo 0.17", "S 0.13", "S 0.13"], "Bader_charges_e": ["Fe +1.24"], "one_electron_levels_in_the_gap_eV": {"HSE06": ["0.25: up, filled, 83% on S, 11% on Fe, 5% on Mo", "0.36: up, filled, 84% on S, 11% on Fe, 5% on Mo", "0.70: up, filled, 60% on Mo, 36% on S", "0.76: up, filled, 63% on Mo, 33% on S", "1.53: up, empty, 67% on Mo, 30% on S", "0.12: down, filled, 59% on Mo, 31% on S, 10% on Fe", "0.23: down, filled, 61% on Mo, 28% on S, 11% on Fe", "0.59: down, filled, 52% on Mo, 31% on S, 16% on Fe"], "r²SCAN+rVV10 with spin–orbit coupling": ["0.03: filled", "0.20: filled", "0.51: filled", "0.56: filled", "0.62: filled", "0.71: filled", "0.79: filled", "1.05: empty"]}, "charge_correction_eV": 2.97, "nearest_atoms": ["Fe 0.00 0.00 0.00", "S 1.65 -0.95 1.51", "S 1.65 -0.95 -1.52", "S 0.04 1.93 1.52", "S 0.04 1.93 -1.53", "S -1.65 -1.00 -1.52", "S -1.64 -1.00 1.52", "Mo -1.55 2.84 0.00", "Mo -3.23 -0.08 0.00", "Mo 3.28 -0.01 0.00", "Mo 1.64 -2.84 0.00", "Mo 1.67 2.84 0.00", "Mo -1.62 -2.87 0.00"], "next_states_found": [{"higher_by_eV": {"HSE06": 0.23}, "net_spin_μB": 6, "structure": "One Fe lies on a site of Mo, with 6 S at 2.46 Å and 6 Mo at 3.27 (×4) and 3.30 (×2) Å."}]}], "lowest_neutral_shapes_of_the_search": [{"method": "r²SCAN+rVV10, roughly, in the small cell", "above_the_lowest_eV": 0.0, "net_spin_μB": 2, "structure": "One Fe lies 0.12 Å sideways from a site of Mo, with 6 S at 2.30 (×4) and 2.33 (×2) Å and 6 Mo at 3.15 (×2), 3.29 (×2) and 3.36 (×2) Å."}, {"method": "r²SCAN+rVV10, roughly, in the small cell", "above_the_lowest_eV": 0.04, "net_spin_μB": 2, "structure": "One Fe lies 0.21 Å sideways from a site of Mo, with 6 S at 2.30 (×3), 2.32, 2.53 and 2.58 Å and 5 Mo at 3.07, 3.11, 3.20, 3.33 and 3.38 Å."}, {"method": "r²SCAN+rVV10, roughly, in the small cell", "above_the_lowest_eV": 1.24, "net_spin_μB": 2, "structure": "One S lies 1.24 Å inwards and 0.48 Å sideways from a site of S, with 1 Fe at 2.09 Å, 1 S at 2.10 Å and 2 Mo at 2.36 Å. One Fe lies 0.18 Å along the normal and 0.70 Å sideways from a site of Mo, with 5 S at 2.09, 2.23 (×2) and 2.26 (×2) Å and 4 Mo at 2.74 (×2) and 3.35 (×2) Å. From it, that site's other neighbours are 1 S at 3.37 Å. Those two sites are 2.42 Å apart."}], "run_times": ["r²SCAN+rVV10 single point in our DFT code (48 atoms): 21 s on 4 vCPUs (Intel Xeon).", "r²SCAN+rVV10 rough relaxations of the search, up to eight in turn, in our DFT code, 20 runs (48 atoms): 57 to 1,165 s each on 4 vCPUs (AMD EPYC 9755).", "relaxations with a learned potential, and not DFT (48 atoms): 3 s on one shared H100.", "r²SCAN+rVV10 single point in our DFT code, 7 runs (108 atoms): 31 to 161 s each on 16 vCPUs (AMD EPYC, AMD EPYC 9755, Intel Xeon, Intel Xeon 6975P-C).", "r²SCAN+rVV10 relaxation in our DFT code, 16 runs (108 atoms): 92 to 270 s each on 16 vCPUs (AMD EPYC 9755, Intel Xeon 6975P-C).", "HSE06 single point in our DFT code (108 atoms): 9 s on one H200.", "HSE06 relaxation in our DFT code, 18 runs (108 atoms): 12 to 35 s each on one H100.", "HSE06 search for a lower electronic state in our DFT code, 5 runs (108 atoms): 44 to 69 s each on one H100.", "r²SCAN+rVV10 search for a lower electronic state in our DFT code, 5 runs (108 atoms): 402 to 836 s each on 16 vCPUs (AMD EPYC 9755, Intel Xeon 6975P-C).", "screened hybrid single point in our DFT code (108 atoms): 23 s on one H100.", "screened hybrid single point with a search for a lower electronic state in our DFT code, 5 runs (108 atoms): 104 to 150 s each on one H100.", "rev-vdW-DF2 single point in our DFT code (108 atoms): 69 s on 16 vCPUs (Intel Xeon).", "rev-vdW-DF2 relaxation with a search for a lower electronic state in our DFT code, 5 runs (108 atoms): 95 to 279 s each on 16 vCPUs (AMD EPYC 9755, Intel Xeon 6975P-C).", "r²SCAN+rVV10 spin–orbit single point in our DFT code (108 atoms): 21 s on one H100.", "r²SCAN+rVV10 spin–orbit single point with a search for a lower electronic state in our DFT code, 5 runs (108 atoms): 26 to 52 s each on one H100."]}